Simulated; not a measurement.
{"formula": "Fe6GaGe", "space_group": "P4/mmm", "property": "relaxed structure and formation energy", "method": {"name": "r²SCAN", "program": "dft", "known_error": "On magnetic metals in our tests, it missed measured formation enthalpies by 0.08 eV per atom and volumes by 2% on average. Its competing phases and elements may have used one too. Put on one zero, their energies agreed within 0.13 meV per atom in nine of ten, but about one magnetic run in fifty ended in another state."}, "notes": ["A learned potential took the relaxation's first steps, and DFT finished it. No distortion of lower symmetry was looked for, except any that an order of spins or orbitals brings, so the crystal may be unstable against one.", "The hull is built from a list of measured and predicted phases of these elements, in the same method. Most of those were relaxed by a learned potential and then loosely by DFT, which in a few left the potential's cell as it was.", "In our tests the cohesive energies of 22 transition metals missed by 0.4 eV per atom on average, and a compound carries its elements' errors in proportion.", "The states at the Fermi level are averaged over about 0.1 eV.", "A label such as Fe1 counts that element's sites, in the structure's order.", "The formation energy is relative to ferromagnetic bcc Fe, α-Ga and diamond Ge.", "r²SCAN puts the magnetic metals Cr, Fe and Co too low in energy beside many of their compounds, so one that has been made can seem unstable, most of all where that element is among its competing phases. In our tests, the formation energies of CoSb, Co₂P, Zr₂Co, HfCo₂, FeGe, FeSi and Cr₃Si lay about 0.1 to 0.2 eV per atom above measured ones, but those of Pt's alloys with Cr or Fe (CrPt₃, FePt, FePt₃ and Fe₃Pt) lay about as far below.", "r²SCAN can give a metal moments that are too large, or that the real one lacks, and can choose the wrong order."], "caution": "Some of these results are doubtful; see the notes after them.", "values": {"formation_energy_eV_per_atom": -0.102, "energy_above_hull_meV_per_atom": 0, "cohesive_energy_eV_per_atom": 4.44, "band_gap_eV": 0.0, "states_at_fermi_level_per_eV_per_atom": 0.45, "unenhanced_sommerfeld_coefficient_mJ_per_K2_per_mol_of_atoms": 1.06, "density_g_per_cm3": 8.18, "volume_Å3_per_atom": 12.11, "magnetic_order": "ferromagnetic", "kind_of_order_is_decided_in_this_method": true, "net_moment_μB_per_formula_unit": 14.79, "dimensions_of_bonding": 3, "is_polar": false, "nearest_neighbours_Å": {"Fe–Fe": 2.58, "Fe–Ga": 2.58, "Fe–Ge": 2.58}, "neighbours": {"Fe1": "8 Fe at 2.58 Å and 4 Ga at 2.58 Å [cuboctahedron]", "Fe2": "8 Fe at 2.58 Å and 4 Ge at 2.58 Å [cuboctahedron]", "Fe3": "8 Fe at 2.58 Å, 2 Ge at 2.58 Å and 2 Ga at 2.58 Å [cuboctahedron]", "Ga": "12 Fe at 2.58 Å [cuboctahedron]", "Ge": "12 Fe at 2.58 Å [cuboctahedron]"}, "shortest_distances_of_other_pairs_Å": {"Ga–Ge": 3.64, "Ga–Ga": 3.65, "Ge–Ge": 3.65}, "lowest_mixture_of_other_formulas": [{"formula": "Fe15GaGe4", "space_group": "P4/mmm", "share_of_atoms": 0.625, "formation_energy_eV_per_atom": -0.086, "structure_is_from": "Alexandria"}, {"formula": "Fe3Ga", "space_group": "Pm-3m", "share_of_atoms": 0.375, "formation_energy_eV_per_atom": -0.126, "structure_is_from": "the Materials Project"}], "energy_above_that_mixture_meV_per_atom": -1}, "structure": {"cell": {"a": 3.649, "c": 7.276}, "sites": [["Fe", "1a", 0, 0, 0], ["Fe", "1b", 0, 0, 0.5], ["Fe", "4i", 0, 0.5, 0.2503], ["Ga", "1c", 0.5, 0.5, 0], ["Ge", "1d", 0.5, 0.5, 0.5]], "relaxed_in": "r²SCAN", "before_relaxation": {"source": "a guess, made by putting other elements into another crystal's structure, and relaxing or resizing it with learned potentials", "space_group": "P4/mmm", "cell": {"a": 3.646, "c": 7.296}, "sites": [["Fe", "1a", 0, 0, 0], ["Fe", "1b", 0, 0, 0.5], ["Fe", "4i", 0, 0.5, 0.2502], ["Ga", "1c", 0.5, 0.5, 0], ["Ge", "1d", 0.5, 0.5, 0.5]]}}, "notes_on_the_results": {"notes": ["Learned potentials relaxed some other structures of this formula and put them higher, and DFT didn't calculate them, so one may still be lower.", "The relaxed crystal is itself among the listed phases, one built by analogy with a form of Ni₆AlGe."]}, "run_times": {"relaxation_and_ground_state": ["The learned potential PET-OMat, first guess at the structure, which DFT may not use (8 atoms): 10 s on 4 vCPUs (AMD EPYC).", "r²SCAN single point, 13 runs: from 7 s (8 atoms, 100 k-points, spin-polarised) to 41 s (8 atoms, 486 k-points, spin-polarised, light settings) on 4 vCPUs (AMD EPYC), summing to 3.8 min.", "r²SCAN single point, 8 runs (16 atoms, spin-polarised): from 10 s (243 k-points, light settings) to 22 s (484 k-points) on 16 vCPUs (AMD EPYC), summing to 1.9 min.", "r²SCAN relaxation, 4 runs (spin-polarised): from 11 s (8 atoms, 384 k-points, 6 steps) to 25 s (16 atoms, 245 k-points, 7 steps) on 16 vCPUs (AMD EPYC), summing to 72 s.", "r²SCAN single point with band energies (8 atoms, 968 k-points, bands at 214 k-points, spin-polarised): 19 s on 16 vCPUs (AMD EPYC).", "Together these used 71 vCPU-minutes."]}}